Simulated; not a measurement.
{"formula": "LiMnIrH6", "space_group": "F-43m", "property": "altermagnetism and spin splitting", "method": {"name": "r²SCAN", "program": "dft", "known_error": "Its classing of a given order agreed with a second analysis for all 137 antiferromagnets in our tests, so it is as sure as the calculated order and structure."}, "notes": ["These values belong to the calculated collinear order, which may well not be the real one, and another order would have others.", "The values leave out spin–orbit coupling.", "The remaining notes are on the crystal's structure and ground state.", "With spin–orbit coupling a gap in r²SCAN is usually too narrow, so it needn't be nearer the real one than the gap without.", "r²SCAN can choose the wrong magnetic order, or give one to a crystal that really has none."], "caution": "The crystal's structure or ground state is in some doubt; see the notes after the results.", "values": {"is_altermagnet": false, "largest_spin_moment_within_a_sphere_μB": 4.25}, "structure": {"cell": {"a": 6.591}, "sites": [["Li", "4a", 0, 0, 0], ["Mn", "4b", 0.5, 0.5, 0.5], ["Ir", "4c", 0.25, 0.25, 0.25], ["H", "24g", 0.501, 0.25, 0.25]], "relaxed_in": "r²SCAN", "starting_structure": "a calculated one, made by putting other elements into a structure from the Materials Project or the Crystallography Open Database and relaxing it with the learned potential PET-OMat"}, "ground_state": {"method": "r²SCAN", "program": "dft", "energy_above_hull_meV_per_atom": 0, "magnetic_order": "antiferromagnetic"}, "notes_on_the_results": {"notes": ["In the calculated order, spins are opposed in 2/3 of the Mn–Mn pairs at 4.66 Å and in none at 6.59 Å. The real crystal's pattern can be another.", "It isn't an altermagnet, since a translation takes one spin's atoms to the other's, which makes the two spins' bands the same at every k-point. None of the orders that were searched is one.", "The remaining notes are on the crystal's structure and ground state.", "Without a U, the gap in r²SCAN of a compound with moments on an open d shell can be several times too narrow."]}}